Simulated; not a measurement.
{"formula": "Mg14CrSn", "space_group": "Amm2", "property": "orbital make-up of the electronic states", "method": {"name": "r²SCAN, with Löwdin's projections of the states", "program": "our DFT code", "known_error": "In our tests on 61 crystals, our DFT code and VASP agreed within 0.05 eV on a centre and 1 point on a share nine times in ten, but another choice of orbitals often changes a share by 10 to 60% of itself, and typically moves a centre by 0.1 eV, or by 0.3 for an early metal's d and 0.7 for a metal's p."}, "notes": ["Our DFT code projects the states on free atoms' orbitals, made orthogonal by Löwdin's method, and our own script averages over energy, so counts and shares are approximate.", "A shell's centre is the mean energy of the middle 80% of its filled states, over all its element's atoms, and its marks are the means around their 10% and 90% points. Its count includes its share of the bonds, so a formally empty shell has one too.", "Energies are from the Fermi level, and states are counted down to −17 eV. A shell may have gaps between its marks, so its centre is a mean and needn't be a level. Weight in a distant band can pull a mark far out, and the centre too.", "Densities of states are of both spins, and are converged to about 5%, except beside narrow peaks and in dips. Those at the Fermi level are averaged over about 0.1 eV, so beside a steep edge they take in its tail.", "These states are calculated without spin–orbit coupling, which would split Sn 5p.", "The remaining notes are on the crystal's structure and ground state.", "r²SCAN puts the magnetic metals Cr, Fe and Co too low in energy beside many of their compounds, so one that has been made can seem unstable, most of all where that element is among its competing phases.", "r²SCAN can give a metal moments that are too large, or that the real one lacks, and can choose the wrong order."], "caution": "Some of these results are doubtful; see the notes after them.", "values": {"filled_shells": {"Cr 3d": {"electrons_per_atom": 5.1, "centre_eV": -1.9, "lower_mark_eV": -2.9, "upper_mark_eV": -0.9}, "Sn 5s": {"electrons_per_atom": 1.8, "centre_eV": -7.55, "lower_mark_eV": -8.8, "upper_mark_eV": -2.7}, "Sn 5p": {"electrons_per_atom": 4.0, "centre_eV": -3.0, "lower_mark_eV": -5.3, "upper_mark_eV": -0.9}}, "states_at_the_fermi_level_per_eV_per_atom": 0.39, "mean_states_per_eV_per_atom_in_ranges_from_the_fermi_level": {"−1.5 to 0 eV": 0.41, "−0.3 to 0 eV": 0.38, "0 to 0.3 eV": 0.37, "0 to 1.5 eV": 0.43}, "shares_at_the_fermi_level_percent": {"Sn 5p": 7, "Cr 3d": 7, "Sn 5s": 1, "the rest": 85}, "states_at_the_fermi_level_per_eV_per_atom_of_its_element": {"Cr 3d": 0.4, "Sn 5s": 0.063, "Sn 5p": 0.44}}, "structure": {"cell": {"a": 10.23, "b": 6.3, "c": 10.929}, "sites": [["Mg", "2a", 0, 0, 0], ["Mg", "2a", 0, 0, 0.4999], ["Mg", "4c", 0.2492, 0, 0.6676], ["Mg", "4c", 0.2525, 0, 0.1647], ["Mg", "4d", 0, 0.2496, 0.2511], ["Mg", "4e", 0.5, 0.2488, 0.2483], ["Mg", "8f", 0.2553, 0.2461, 0.9175], ["Cr", "2b", 0.5, 0, 0.0007], ["Sn", "2b", 0.5, 0, 0.5011]], "relaxed_in": "r²SCAN", "starting_structure": "a calculated one from the Alexandria database"}, "ground_state": {"method": "r²SCAN", "program": "our DFT code", "energy_above_hull_meV_per_atom": 61, "magnetic_order": "antiferromagnetic"}, "notes_on_the_results": {"notes": ["Within 1.5 eV of the Fermi level the density of states, per eV and atom and averaged over about 0.1 eV, is highest (0.51) at −1.30 eV. Within 1.5 eV of the Fermi level it is lowest (0.33) at −0.65 eV.", "The rest of the states lies in shells that aren't named, such as most elements' outer s, or in no orbital, as between the atoms. At the Fermi level it is so large that the named shells are a poor description. Most metals' empty p shells aren't projected on, so their neighbours' counts and shares take in part of that weight."]}, "run_times": {"this_property": ["Our DFT code, r²SCAN single point with density of states (32 atoms, 96 k-points, 462-point k-mesh for the density of states, spin-polarised): 8.5 min on 16 vCPUs (Intel Xeon)."]}}